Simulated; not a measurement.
{"formula": "CaBeB14", "space_group": "Imma", "property": "Bader charges", "method": {"name": "r²SCAN, with Bader's analysis of the density", "program": "our DFT code", "known_error": "In our tests on over 100 crystals, our DFT code's and VASP's mean charges of an element differed by 0.01 e in the median, and by about 0.3 e at most, in perchlorates, where our DFT code's match a calculation with all the electrons."}, "notes": ["Sites are numbered by element in the order of the structure's list, and are given only where an element's atoms differ by 0.05 e or more.", "A Bader charge is not an oxidation state: in a salt it's usually smaller, and in an alloy it also counts how the atoms share the space.", "Our own script averages the atoms' charges, and gives any maximum of the density on a bond between two like atoms of a non-metal or metalloid to those atoms."], "values": {"mean_charges_e": {"Ca": 1.44, "Be": 1.71, "B": -0.23}, "charges_of_unlike_sites_e": {"B1": -0.24, "B2": -0.68, "B3": -0.13, "B4": -0.19, "B5": -0.08}, "mean_basin_volumes_Å3": {"Ca": 11.2, "Be": 1.8, "B": 7.8}}, "structure": {"cell": {"a": 5.749, "b": 10.359, "c": 8.231}, "sites": [["Ca", "4e", 0, 0.25, 0.641], ["Be", "4c", 0.25, 0.25, 0.25], ["B", "8h", 0, 0.0896, 0.1678], ["B", "8h", 0, 0.1554, 0.3647], ["B", "8h", 0, 0.1655, 0.9684], ["B", "16j", 0.1615, 0.0581, 0.8396], ["B", "16j", 0.2463, 0.0806, 0.4529]], "relaxed_in": "r²SCAN", "starting_structure": "a calculated one from the Alexandria database"}, "ground_state": {"method": "r²SCAN", "program": "our DFT code", "energy_above_hull_meV_per_atom": 1, "magnetic_order": "none"}, "notes_on_the_results": {"notes": ["The remaining notes are on the crystal's structure and ground state.", "At its size, the gap in r²SCAN is typically 20 to 40% too narrow, by our tests, and can be under half the real one."]}, "run_times": {"this_property": ["Our DFT code, r²SCAN single point with Bader charges (32 atoms, 192 k-points): 8 s on 16 vCPUs (AMD EPYC)."]}}